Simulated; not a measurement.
{"formula": "MnPtCuZn", "space_group": "F-43m", "property": "relaxed structure and formation energy", "method": {"name": "r²SCAN", "program": "our DFT code", "known_error": "On magnetic metals in our tests, it missed measured formation enthalpies by 0.08 eV per atom and volumes by 2% on average. Its competing phases and elements may have used any of our builds. Put on one zero, their energies agreed within 0.13 meV per atom in nine of ten, but about one magnetic run in fifty ended in another state."}, "notes": ["A learned potential took the relaxation's first steps, and DFT finished it. No distortion of lower symmetry was looked for, except any that an order of spins or orbitals brings, so the crystal may be unstable against one.", "The values with spin–orbit coupling rest on a further run, with no atom moved and the spins started along c. All the others leave it out. In our tests on six compounds, our DFT code and VASP differed by 0.01 eV per atom on average in the coupling's effect on the formation energy.", "The hull is built from a list of measured and predicted phases of these elements, in the same method. Most of those were relaxed by a learned potential and then loosely by DFT, which in a few left the potential's cell as it was.", "In our tests the cohesive energies of 22 transition metals missed by 0.4 eV per atom on average, and a compound carries its elements' errors in proportion.", "The states at the Fermi level are averaged over about 0.1 eV.", "Our list of phases has no other structure of this formula, so none was compared.", "r²SCAN can give a metal moments that are too large, or that the real one lacks, and can choose the wrong order."], "caution": "Some of these results are doubtful; see the notes after them.", "structure": {"cell": {"a": 6.023}, "sites": [["Mn", "4a", 0, 0, 0], ["Pt", "4b", 0.5, 0.5, 0.5], ["Cu", "4c", 0.25, 0.25, 0.25], ["Zn", "4d", 0.75, 0.75, 0.75]], "relaxed_in": "r²SCAN", "before_relaxation": {"source": "a calculated one from the Open Quantum Materials Database", "space_group": "F-43m", "cell": {"a": 6.034}, "sites": [["Mn", "4a", 0, 0, 0], ["Pt", "4b", 0.5, 0.5, 0.5], ["Cu", "4c", 0.25, 0.25, 0.25], ["Zn", "4d", 0.75, 0.75, 0.75]]}}, "values": {"formation_energy_eV_per_atom": -0.369, "energy_above_hull_meV_per_atom": 74, "cohesive_energy_eV_per_atom": 3.94, "band_gap_eV": 0.0, "states_at_fermi_level_per_eV_per_atom": 0.28, "unenhanced_sommerfeld_coefficient_mJ_per_K2_per_mol_of_atoms": 0.65, "density_g_per_cm3": 11.52, "volume_Å3_per_atom": 13.66, "magnetic_order": "antiferromagnetic", "kind_of_order_is_decided_in_this_method": true, "net_moment_μB_per_formula_unit": 0.0, "formation_energy_with_spin_orbit_eV_per_atom": -0.356, "band_gap_with_spin_orbit_eV": 0.0, "states_at_fermi_level_with_spin_orbit_per_eV_per_atom": 0.28, "dimensions_of_bonding": 3, "is_polar": false, "nearest_neighbours_Å": {"Mn–Cu": 2.61, "Mn–Zn": 2.61, "Pt–Cu": 2.61}, "neighbours": {"Mn": "4 Zn at 2.61 Å, 4 Cu at 2.61 Å and 6 Pt at 3.01 Å", "Pt": "4 Cu at 2.61 Å, 4 Zn at 2.61 Å and 6 Mn at 3.01 Å", "Cu": "4 Mn at 2.61 Å, 4 Pt at 2.61 Å and 6 Zn at 3.01 Å", "Zn": "4 Mn at 2.61 Å, 4 Pt at 2.61 Å and 6 Cu at 3.01 Å"}, "lowest_mixture_of_other_formulas": [{"formula": "Cu3Zn", "space_group": "Pm-3m", "share_of_atoms": 0.333, "formation_energy_eV_per_atom": -0.076, "structure_is_by_analogy": true}, {"formula": "MnPt", "space_group": "P4/mmm", "share_of_atoms": 0.333, "formation_energy_eV_per_atom": -0.76, "structure_is_from": "the Materials Project"}, {"formula": "MnPtZn2", "space_group": "Pmmn", "share_of_atoms": 0.333, "formation_energy_eV_per_atom": -0.493, "structure_is_from": "OQMD"}], "energy_above_that_mixture_meV_per_atom": 74}, "notes_on_the_results": {"notes": ["The formation energy is relative to antiferromagnetic δ-Mn (lower in r²SCAN than its usual form), fcc Pt, fcc Cu and hcp Zn.", "In its magnetic order, a distortion strains the crystal by up to 0.3%, which is averaged out in the structure that is given."]}, "run_times": {"relaxation_and_ground_state": ["The learned potential PET-OMat, first guess at the structure, which DFT may not use (4 atoms): 7 s on 4 vCPUs (AMD EPYC).", "Our DFT code, r²SCAN single point, 7 runs (spin-polarised): from 9 s (4 atoms, 6×6×6 k-mesh) to 45 s (16 atoms, 128 k-points, light settings) on 4 vCPUs (Intel Xeon), summing to 2.7 min.", "Our DFT code, r²SCAN relaxation (4 atoms, 9×9×9 k-mesh, spin-polarised, 5 steps): 18 s on 4 vCPUs (Intel Xeon).", "Our DFT code, r²SCAN relaxation, 2 runs (spin-polarised): 17 s (4 atoms, 16×16×16 k-mesh, 4 steps) and 20 s (8 atoms, 392 k-points, 5 steps) on 16 vCPUs (Intel Xeon).", "Our DFT code, r²SCAN single point with band energies (8 atoms, 864 k-points, bands at 213 k-points, spin-polarised): 35 s on 16 vCPUs (Intel Xeon).", "Our DFT code, r²SCAN single point with density of states (8 atoms, 196 k-points, 1,568-point k-mesh for the density of states, spin-polarised): 25 s on 16 vCPUs (Intel Xeon).", "Our DFT code, r²SCAN+SOC single point with density of states (8 atoms, 196 k-points, 1,568-point k-mesh for the density of states): 2.3 min on 16 vCPUs (Intel Xeon).", "Together these used 75 vCPU-minutes."]}}